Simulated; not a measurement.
{"step": "CHCF* → CCF* + H*", "face": "Ir(111)", "about": "Part of a network of reactions for the thermal atomic layer deposition of Ir on itself. The slab was cut from the crystal at rev-vdW-DF2's lattice (a = 3.859 Å), and is 11.1 Å thick, with its lowest 67% of atoms held. In rev-vdW-DF2's tests of this slab with Cl, CO and an adatom, a finer k-mesh than the energies' moved an energy of adsorption by up to 0.02 eV (1.0%), a wider cell (where the site was the same) by 0.05 eV (2.3%), and more held layers by 0.06 eV (2.9%), where the percentages are of those energies' mean size.", "method": "Plane-wave PAW DFT in our DFT code. rev-vdW-DF2 made the structures and vibrations, from starts that learned potentials proposed, and r²SCAN+rVV10, optB88-vdW and RPBE are single points on those structures. optB88-vdW is close kin to rev-vdW-DF2, so their agreement shows little, and RPBE has no dispersion, so it binds large fragments too weakly. A star marks what is adsorbed. Each fragment is alone in its cell on a clean face, where a film that grows is crowded and rough. Energies are electronic, with no zero-point energy unless they say so. The slab is Ir96, with its lowest 64 atoms held, in a cell of 1.03 nm² by 27.5 Å, with a dipole correction. Its k-mesh is 2×2 shifted for structures and 3×3 shifted for energies, which are extrapolated from a Gaussian smearing of 0.2 eV. Each energy had a search for lower electronic states. rev-vdW-DF2's also tested for a magnet, and the other methods have spin only where it found one. Wavenumbers are with the slab held still, so by the reduced mass the stretch of a bond to one of its atoms is too low, by up to about half where that atom is much the lighter. Reactants and products are each at their lowest found, and apart, from runs that aren't among those timed here. Free molecules and solids were relaxed in rev-vdW-DF2 too, in cells and meshes of their own, and each method has one cutoff for them and the slab. Atoms count as bonded within 1.22 times the sum of their covalent radii plus 0.1 Å, and hollows of different stacking aren't told apart.", "search": "The learned potential PET-MAD began 18 scans and 40 guesses with the bonds half made, and refined the lowest, which it also tried at 24 other places. Another learned potential climbed from 32 copies of the lowest tops. DFT tried 4 of the lowest paths, and a lower one may exist. Moves between sites and conformers are taken to be faster than the step. One calculator jumped between all these structures, which is the likely cause of any warning on its trajectory's energy.", "known_errors": ["Against 15 barriers of small molecules on Ru, Rh, Ir and NiAl, derived from measurements (three are those of functionals that match molecular beams, one of them RPBE), the mean absolute error was 0.41 eV (46% of the mean size) in rev-vdW-DF2, 0.50 (55%) in r²SCAN+rVV10, 0.35 (39%) in optB88-vdW and 0.16 (18%) in RPBE. On average rev-vdW-DF2 put the 7 from the gas 0.56 eV (77%) too low, the 5 splittings on the surface 0.29 eV (31%) too low and the 3 recombinations 0.28 eV (22%) too high. In rev-vdW-DF2, 29 differences between them of over 0.2 eV (0.87 on average) were 58% off, and 86% had the right sign. So rev-vdW-DF2 missed our pass mark (0.2 eV and 25%, with differences under 50% off and 85% right in sign). RPBE met it. Trends between faces are barely tested. No measured case had a halogen, a precursor or a large ligand, or was on Mo or a silicide.", "A random 162 steps were searched again on PET-MAD alone, about three times as hard and from another seed. In rev-vdW-DF2 its top was over 0.1 eV lower (about 14% of a typical barrier) in 24, and that much higher in 11. Only 10 of the lower ones were converged saddles that lead to the products, and those were at most 0.5 eV lower.", "As a test of the program alone, VASP made r²SCAN+rVV10 single points on the same structures for 1099 steps of smaller fragments without spin. Its barriers differed from our DFT code's by a mean 0.004 eV (0.6% of their mean size), and by at most 0.03."], "outcome": "The top is a saddle that was converged on DFT's forces, with a negative curvature along its mode. DFT relaxations from its two sides gave the structures before and after it. Those could stop at 0.05 eV/Å, so either may be a shelf and no true minimum.", "top_above_the_reactants_eV": {"rev-vdW-DF2": 1.47, "r²SCAN+rVV10": 1.49, "optB88-vdW": 1.57, "RPBE": 1.53, "range": "0.10 eV, 7% of their mean size (0.10 eV without RPBE)"}, "top_above_the_free_molecule_eV": {"rev-vdW-DF2": -2.26, "r²SCAN+rVV10": -2.62, "optB88-vdW": -2.02, "RPBE": -1.41, "range": "1.21 eV, 58% of their mean size (0.60 eV without RPBE)", "signs": "agree"}, "reaction_energy_eV": {"rev-vdW-DF2": 0.77, "r²SCAN+rVV10": 0.73, "optB88-vdW": 0.81, "RPBE": 0.77, "range": "0.08 eV, 10% of their mean size (0.08 eV without RPBE)", "signs": "agree"}, "rates": {"about": "By transition-state theory, at kT/h over the highest in free energy of the top and the two sides, with no tunnelling, diffusion or count of equivalent paths. Where two fragments meet, a constant is per site, and is to be multiplied by both coverages. The adsorbate's atoms vibrate harmonically on a rigid slab, with imaginary modes and those under 50 cm⁻¹ raised to that, which understates the entropy of what is loosely bound.", "°C": [200, 300, 400], "forward": {"rev-vdW-DF2_zero_point_change_to_the_top_eV": -0.17, "rev-vdW-DF2_prefactor_over_the_top_at_300_°C_per_s": "9.9e+12", "log10_rate_constant_per_s": {"rev-vdW-DF2": [-1.0, 1.5, 3.3], "r²SCAN+rVV10": [-1.2, 1.3, 3.1], "optB88-vdW": [-2.0, 0.7, 2.6], "RPBE": [-1.6, 1.0, 2.8], "range": [1.0, 0.8, 0.7], "range_without_RPBE": [1.0, 0.8, 0.7]}}, "backward": {"rev-vdW-DF2_zero_point_change_to_the_top_eV": -0.05, "rev-vdW-DF2_prefactor_over_the_top_at_300_°C_per_s": "3.0e+12", "log10_rate_constant_per_s": {"rev-vdW-DF2": [5.6, 6.8, 7.7], "r²SCAN+rVV10": [4.9, 6.2, 7.2], "optB88-vdW": [4.9, 6.3, 7.2], "RPBE": [4.9, 6.3, 7.2], "range": [0.7, 0.6, 0.5], "range_without_RPBE": [0.7, 0.6, 0.5]}}, "from_the_gas": {"about": "Of an ideal gas that is trapped at every collision, and then either leaves or takes this step, on 15 sites a nm².", "collisions_per_site_and_s_at_10_Pa": [12000.0, 11000.0, 10000.0], "log10_chance_per_collision": {"rev-vdW-DF2": [0.0, 0.0, 0.0], "r²SCAN+rVV10": [0.0, 0.0, 0.0], "optB88-vdW": [0.0, 0.0, 0.0], "RPBE": [0.0, 0.0, 0.0], "range": [0.0, 0.0, 0.0], "range_without_RPBE": [0.0, 0.0, 0.0]}}}, "in_rev-vdW-DF2": {"apart": {"CHCF*": "C to 2 Ir (×2)", "CCF*": "C to 3 Ir; C to 1 Ir", "H*": "H to 1 Ir"}, "along_the_path": {"before": {"eV_against_the_top_on_the_structures_mesh": -1.42, "parting_C1–H2_Å": 1.09, "bonded": "C to 2 Ir (×2)"}, "top": {"eV_against_the_top_on_the_structures_mesh": 0.0, "parting_C1–H2_Å": 1.55, "bonded": "C to 3 Ir; H to 1 Ir; C to 2 Ir"}, "after": {"eV_against_the_top_on_the_structures_mesh": -0.53, "parting_C1–H2_Å": 2.56, "bonded": "C to 3 Ir; H to 1 Ir; C to 2 Ir"}}, "at_the_top": {"bonds_to_the_slab_Å": {"C1–Ir(s)": [1.97, 2.08, 2.1], "H2–Ir(s)": [1.7], "C3–Ir(s)": [2.11, 2.12]}, "own_bonds_Å": {"C1–C3": 1.46, "C3–F4": 1.34}, "bader_charge_e": -0.48, "bader_charges_e": {"C1": -0.36, "H2": 0.04, "C3": 0.46, "F4": -0.62}, "work_function_eV": {"clean": 5.75, "with_it": 5.64}, "d_band_centre_of_the_bonded_atoms_when_clean_eV": -2.13, "largest_move_of_a_slab_atom_Å": 0.23, "wavenumbers_cm-1": "1010i 106 171 300 393 447 466 483 699 912 1194 1760", "structure_Å": "C1 0.00 0.00 1.23; H2 -1.28 -0.62 1.86; C3 0.86 1.10 1.65; F4 0.86 1.61 2.89; Ir(s) -1.64 -0.82 0.21; Ir(s) 1.19 -0.97 -0.01; Ir(s) -0.35 1.66 0.02; Ir(s) 2.37 1.50 0.22"}}, "notes": ["No barrier was sought between the gas and its adsorbed state."], "run_times": ["a search for a fragment's poses with the learned potential PET-MAD (100 atoms): 323 s on 16 vCPUs (Intel Xeon).", "a search for a step's saddles with the learned potential PET-MAD (100 atoms): 1,136 s on 16 vCPUs (Intel Xeon).", "rev-vdW-DF2 search for a saddle and its ends in our DFT code, with the learned potential PET-MAD choosing the steps, 2 runs (100 atoms): 764 to 1,206 s each on 16 vCPUs (AMD EPYC).", "rev-vdW-DF2 relaxation of a slab in our DFT code (96 atoms): 58 s on 16 vCPUs (AMD EPYC).", "rev-vdW-DF2 single point on a slab in our DFT code, with a search for lower electronic states, 3 runs (96 to 100 atoms): 30 to 685 s each on 16 vCPUs (AMD EPYC).", "r²SCAN+rVV10 single point on a slab in our DFT code, with a search for lower electronic states, 2 runs (96 to 100 atoms): 206 to 270 s each on 16 vCPUs (AMD EPYC).", "optB88-vdW single point on a slab in our DFT code, with a search for lower electronic states, 2 runs (96 to 100 atoms): 52 to 141 s each on 16 vCPUs (AMD EPYC, Intel Xeon).", "RPBE single point on a slab in our DFT code, with a search for lower electronic states, 2 runs (96 to 100 atoms): 39 to 138 s each on 16 vCPUs (AMD EPYC, Intel Xeon).", "searches for saddles and their ends with a learned potential, and not DFT (100 atoms): 13 s on one shared H100.", "rev-vdW-DF2 force constants of an adsorbate by finite differences in our DFT code (100 atoms): 1,323 s on 16 vCPUs (Intel Xeon)."]}